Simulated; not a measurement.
{"material": "amorphous La₀.₇Lu₀.₃O₁.₅ on 4H-SiC", "family": "amorphous insulators on GaN and silicon carbide", "design": {"channel": "4H-SiC", "host": "La", "guest": "Lu", "share": 0.3, "nitrogen": 0}, "what": "one cell of amorphous La₀.₇Lu₀.₃O₁.₅", "formula": "La25Lu11O54", "method": "Quenched from the melt with the learned potential PET-MAD, which also gave the vibrations, and relaxed with its cell in r²SCAN (our DFT code). The gap with vibrations is from one snapshot, so its difference from the gap at rest is noisy. A gap is at Γ. It passes over one filled level for every 20 anions, and up to as many empty ones that are spread over fewer than ten atoms. The optical permittivity is from r²SCAN in VASP.", "check_against_measurements": {"summary": "Barriers for holes were compared with 18 photoemission values from three groups, mostly of simple oxides on GaN. A change of insulator within one group's values was 0.63 eV off, against 1.03 eV for predicting no change, but among the metal oxides alone it was hardly better than predicting no change. Barriers for electrons failed the same check (1.6 eV off, no better than no change), and oxynitrides, the interface's own dipole and the other properties are unchecked.", "properties": {"barrier for holes": {"bar": "missed, with an error in a change of 0.63 eV, where 0.5 was allowed and predicting no change gives 1.03", "least_change_taken_as_resolved": "0.65 eV"}}, "failed": {"barrier for electrons": "an error in a change of 1.63 eV, against a bar of 0.50 and 1.60 for predicting no change"}}, "known_limit": "Against 12 measured cases on GaN and SiC, ten of this method's conduction edges were within about 0.8 eV, as often high as low. MgO's was about 3 eV too low, and that of an oxide of Al and Ti 1.5 eV too high. So a change in the barrier for electrons between insulators was no better than predicting none.", "caveats": ["By our own rule, a cell is partly crystallised if its cations' strongest Bragg peak is over half a perfect crystal's. Glassy ones have 0.15 to 0.4 of it, and some lie between.", "The hybrid's gaps of these glasses can miss those of real films by about 2 eV either way. Silica's is 9.9 eV against a measured 8.9 (Afanas'ev and Stesmans, 2000), and MgO's barriers on GaN are 2.3 eV for holes and 0.1 for electrons, against a measured 1.2 and 2.8 (Supardan and colleagues, 2019)."], "quench_ps": 13.8, "partly_crystallised": false, "density_g_cm3": 6.752, "optical_permittivity_zz": 3.924, "gap_ev": {"r2scan": 3.553, "hse06": 4.612, "dielectric_dependent_pbe0": 5.387, "dielectric_dependent_pbe0_with_vibrations": 5.191}, "cations": {"La": {"anions_around": 6.36, "median_bond_angstrom": 2.454}, "Lu": {"anions_around": 5.636, "median_bond_angstrom": 2.218}}, "largest_force_left_ev_angstrom": 0.198, "structure_from_learned_potential": {"lattice_angstrom": [[11.607, 0.0, 0.0], [0.0, 11.607, 0.0], [0.0, 0.0, 11.607]], "sites_fractional": [["La", 0.034, 0.081, 0.1843], ["O", 0.0122, 0.4617, 0.6181], ["O", 0.6668, 0.3284, 0.7535], ["La", 0.6816, 0.7029, 0.773], ["Lu", 0.8544, 0.5539, 0.2561], ["O", 0.1221, 0.9684, 0.6252], ["La", 0.3805, 0.5603, 0.9245], ["O", 0.5282, 0.7995, 0.6923], ["O", 0.9474, 0.9354, 0.2901], ["O", 0.6751, 0.8253, 0.4331], ["O", 0.9058, 0.7005, 0.3673], ["La", 0.8047, 0.445, 0.6364], ["O", 0.8306, 0.8367, 0.7146], ["O", 0.1601, 0.7758, 0.3772], ["Lu", 0.4999, 0.4162, 0.6955], ["La", 0.3408, 0.3897, 0.4814], ["O", 0.5924, 0.4473, 0.5376], ["Lu", 0.647, 0.4282, 0.9176], ["La", 0.6291, 0.2529, 0.4687], ["O", 0.1979, 0.3679, 0.3327], ["O", 0.3473, 0.7487, 0.9277], ["La", 0.4626, 0.9013, 0.8593], ["O", 0.6926, 0.9362, 0.1516], ["O", 0.0417, 0.944, 0.0349], ["O", 0.743, 0.6299, 0.5859], ["O", 0.6555, 0.318, 0.0694], ["O", 0.9569, 0.0182, 0.8121], ["La", 0.1526, 0.3948, 0.7396], ["La", 0.0159, 0.779, 0.1988], ["Lu", 0.5588, 0.1712, 0.7783], ["La", 0.1151, 0.3974, 0.1422], ["Lu", 0.0657, 0.9168, 0.4581], ["O", 0.4633, 0.2501, 0.619], ["O", 0.7969, 0.5246, 0.8437], ["La", 0.2859, 0.6353, 0.2554], ["O", 0.4484, 0.032, 0.7103], ["O", 0.6623, 0.0662, 0.5275], ["La", 0.8063, 0.9712, 0.9507], ["La", 0.2718, 0.1016, 0.6339], ["La", 0.3351, 0.2062, 0.9582], ["O", 0.8672, 0.1316, 0.0559], ["O", 0.7094, 0.1839, 0.2812], ["O", 0.9108, 0.4625, 0.4042], ["La", 0.9518, 0.5788, 0.9528], ["O", 0.4125, 0.2501, 0.1336], ["O", 0.7049, 0.0644, 0.809], ["O", 0.4207, 0.5261, 0.3543], ["O", 0.8898, 0.9603, 0.5063], ["Lu", 0.1923, 0.8361, 0.9769], ["La", 0.5064, 0.4225, 0.1894], ["Lu", 0.3092, 0.9003, 0.312], ["O", 0.2255, 0.8069, 0.155], ["O", 0.4645, 0.2814, 0.3617], ["O", 0.557, 0.5559, 0.0375], ["O", 0.6475, 0.8184, 0.9388], ["O", 0.1851, 0.2084, 0.8048], ["La", 0.6519, 0.7351, 0.1189], ["Lu", 0.8165, 0.2756, 0.151], ["La", 0.7617, 0.9869, 0.3418], ["La", 0.5178, 0.9252, 0.5392], ["O", 0.0601, 0.746, 0.8793], ["O", 0.0758, 0.583, 0.2311], ["O", 0.9775, 0.2588, 0.2526], ["O", 0.8385, 0.2574, 0.5535], ["O", 0.1163, 0.466, 0.9337], ["O", 0.3222, 0.5, 0.1113], ["O", 0.4075, 0.0201, 0.209], ["O", 0.8478, 0.6877, 0.1081], ["O", 0.1887, 0.2726, 0.5593], ["La", 0.5776, 0.6316, 0.4374], ["La", 0.8303, 0.0775, 0.6551], ["La", 0.0529, 0.6045, 0.4611], ["Lu", 0.83, 0.7797, 0.5292], ["O", 0.0122, 0.7574, 0.5742], ["O", 0.156, 0.1945, 0.0632], ["O", 0.9017, 0.4402, 0.1098], ["O", 0.6708, 0.5707, 0.2693], ["O", 0.3589, 0.0167, 0.4583], ["O", 0.5495, 0.5518, 0.8066], ["La", 0.3136, 0.1725, 0.295], ["La", 0.5699, 0.1085, 0.131], ["O", 0.1605, 0.0338, 0.3387], ["La", 0.0121, 0.2986, 0.4471], ["O", 0.2482, 0.9904, 0.8966], ["Lu", 0.0142, 0.8522, 0.7331], ["Lu", 0.0928, 0.0876, 0.9101], ["O", 0.5003, 0.0917, 0.943], ["O", 0.3238, 0.4773, 0.6735], ["O", 0.4646, 0.3359, 0.8691], ["O", 0.4294, 0.7691, 0.3512]]}, "structure_after_r2scan": {"lattice_angstrom": [[10.808, -0.156, -0.061], [-0.156, 12.058, 0.514], [-0.061, 0.514, 11.841]], "sites_fractional": [["La", 0.0112, 0.0734, 0.199], ["O", 0.0084, 0.4511, 0.6079], ["O", 0.6375, 0.3463, 0.7969], ["La", 0.686, 0.7075, 0.7587], ["Lu", 0.8697, 0.543, 0.252], ["O", 0.0761, 0.996, 0.6189], ["La", 0.3652, 0.5847, 0.9388], ["O", 0.5188, 0.8142, 0.7167], ["O", 0.8424, 0.926, 0.1851], ["O", 0.6695, 0.8077, 0.4563], ["O", 0.9386, 0.6547, 0.3827], ["La", 0.7883, 0.4402, 0.6576], ["O", 0.8381, 0.8447, 0.6711], ["O", 0.2266, 0.7632, 0.4016], ["Lu", 0.4676, 0.4334, 0.7199], ["La", 0.3552, 0.3803, 0.4866], ["O", 0.5768, 0.4418, 0.5587], ["Lu", 0.6648, 0.4509, 0.9358], ["La", 0.6824, 0.2486, 0.4312], ["O", 0.1609, 0.4665, 0.392], ["O", 0.374, 0.7765, 0.9621], ["La", 0.5008, 0.9214, 0.8784], ["O", 0.6029, 0.9412, 0.0684], ["O", 0.0454, 0.9554, 0.0512], ["O", 0.7591, 0.6184, 0.5876], ["O", 0.6539, 0.3238, 0.0836], ["O", 0.9513, 0.9958, 0.8245], ["La", 0.1443, 0.4098, 0.7677], ["La", 0.0015, 0.7942, 0.2282], ["Lu", 0.5698, 0.178, 0.7684], ["La", 0.1204, 0.3902, 0.1151], ["Lu", 0.1321, 0.9094, 0.4733], ["O", 0.4077, 0.265, 0.6833], ["O", 0.8113, 0.538, 0.8451], ["La", 0.2654, 0.6142, 0.2518], ["O", 0.4567, 0.041, 0.7058], ["O", 0.6828, 0.0587, 0.5079], ["La", 0.8095, 0.9543, 0.9815], ["La", 0.2573, 0.1096, 0.6615], ["La", 0.3236, 0.2204, 0.9521], ["O", 0.8798, 0.1521, 0.0456], ["O", 0.7375, 0.153, 0.2703], ["O", 0.8308, 0.3724, 0.3314], ["La", 0.9585, 0.6131, 0.9768], ["O", 0.3987, 0.2268, 0.1446], ["O", 0.7034, 0.0515, 0.7979], ["O", 0.4235, 0.5123, 0.3485], ["O", 0.9404, 0.9055, 0.4002], ["Lu", 0.199, 0.8631, 0.9864], ["La", 0.5053, 0.4151, 0.1976], ["Lu", 0.3427, 0.868, 0.2818], ["O", 0.2216, 0.8035, 0.1605], ["O", 0.4783, 0.2756, 0.3706], ["O", 0.5568, 0.5536, 0.0441], ["O", 0.6958, 0.7941, 0.9254], ["O", 0.1372, 0.222, 0.7932], ["La", 0.6254, 0.7242, 0.1169], ["Lu", 0.8313, 0.284, 0.1606], ["La", 0.7144, 0.959, 0.3295], ["La", 0.5113, 0.934, 0.5628], ["O", 0.0803, 0.7656, 0.8887], ["O", 0.0663, 0.5905, 0.1729], ["O", 0.0256, 0.2558, 0.2543], ["O", 0.8313, 0.256, 0.5777], ["O", 0.12, 0.4966, 0.9335], ["O", 0.3159, 0.4867, 0.1209], ["O", 0.4775, 0.0094, 0.2909], ["O", 0.8467, 0.6937, 0.1278], ["O", 0.2103, 0.2273, 0.4832], ["La", 0.5868, 0.6187, 0.4269], ["La", 0.8431, 0.0587, 0.6543], ["La", 0.1256, 0.605, 0.5192], ["Lu", 0.8604, 0.7631, 0.5122], ["O", 0.0562, 0.7653, 0.5902], ["O", 0.1404, 0.2037, 0.0513], ["O", 0.8976, 0.4453, 0.0954], ["O", 0.6741, 0.5694, 0.269], ["O", 0.3142, 0.9944, 0.5042], ["O", 0.5415, 0.5583, 0.8184], ["La", 0.3239, 0.1387, 0.3321], ["La", 0.5736, 0.1217, 0.1211], ["O", 0.1818, 0.9896, 0.2994], ["La", 0.0177, 0.3215, 0.4441], ["O", 0.2433, 0.0216, 0.8949], ["Lu", 0.0206, 0.8574, 0.7359], ["Lu", 0.0596, 0.1037, 0.9227], ["O", 0.5036, 0.1298, 0.9293], ["O", 0.2918, 0.5007, 0.6348], ["O", 0.3456, 0.4017, 0.8675], ["O", 0.4735, 0.7415, 0.2683]]}, "run_times": ["r²SCAN and HSE06 on the channel's crystal in our DFT code (8 atoms): 8 s on 16 vCPUs (Intel Xeon).", "melt, quench and vibrations of the glass with PET-MAD, 6 runs (90 atoms): 1,186 to 3,933 s each on 4 vCPUs (AMD EPYC).", "r²SCAN relaxation of the glass in our DFT code, 6 runs (90 atoms): 345 to 924 s each on 16 vCPUs (AMD EPYC, Intel Xeon).", "levels of the glass in our DFT code, once with HSE06 and twice with dielectric-dependent PBE0, 6 runs (90 atoms): 463 to 1,477 s each on 16 vCPUs (Intel Xeon).", "melt and quench of the insulator on the channel with PET-MAD, 10 runs (265 atoms): 1,082 to 1,375 s each on 16 vCPUs (AMD EPYC).", "r²SCAN relaxation of the stack in our DFT code, 10 runs (361 atoms): 305 to 690 s each on 16 vCPUs (Intel Xeon)."]}